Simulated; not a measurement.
{"material": "amorphous HfO₂", "defect": "Rh in place of Hf", "method": "These results are calculated by density functional theory, in the hybrid HSE06 unless a key names another functional. The film is modelled by 6 periodic cells, with no surface, which were chosen from 12 for a low energy and a wide gap. First the learned potential PET-MAD-S 1.6 quenched them from the melt at about 70 K/ps, with springs to keep hot anions from pairing. r²SCAN then aged each by keeping whichever of over 100 local disturbances lowered it, and r²SCAN+rVV10 relaxed it to zero stress. Plain r²SCAN then relaxed its atoms once more. Each site is a random Hf atom of a cell. The film only relaxes about the defect, and isn't melted or annealed with it, so an impurity that was there during growth may be bonded otherwise. Our plane-wave PAW DFT code relaxed each charge at fixed volume and spin, first in r²SCAN (500 eV) from distorted starts and from the neighbouring charges' structures, and then in HSE06 (450 eV) from the best of those, and at some sites also from the bond that two holes make in the cell with nothing added, at Γ. Spin–orbit coupling and zero-point motion are left out. Charged cells have Kumagai and Oba's correction, and vertical levels that of Gake et al., both in our own code, with the film's dielectric constants from perturbation theory in r²SCAN, at Γ in one to three of its cells. A carrier that is trapped away from the defect gets a point charge of its own, even in a neutral cell. Where such a neutral has one pair and no spin, the defect's point charge is shifted by the dipole of the ions' moves. With a distant carrier the correction is rough, and can be off by more than the error stated below.", "known_error": "In our tests, mostly on vacancies, H and main-group guests in oxides and nitrides, a site's thermodynamic level in HSE06 moved by 0.05 eV in VASP at the same structures (root mean square), by 0.2 in a cell four times as large, and by 0.2 with 60% more starts, which moved a mean of six sites by 0.1. Most hardly moved, and a few by 1 eV or more. Those starts moved HSE06's vertical levels by 0.4 eV, and formation energies in both HSE06 and r²SCAN by 0.2, apart from two sites in Si₃N₄. Where we compared them, HSE06's gaps of such cells lay from about 1.5 eV under measured ones (SiO₂ and AlN) to about 1 over (Nb₂O₅), so whether a level near an edge is in a real film's gap isn't settled.", "check_against_measurements": "In HSE06, eleven vertical levels in amorphous oxides were 0.9 eV from measured absorption, photoemission and detrapping energies (root mean square), which misses our bar of 0.6, though an absorption also has the attraction that these leave out. The error in a change was 1.2 eV, against 2.1 for predicting none. HSE06's thermodynamic levels in two silicate glasses failed against redox potentials in melts: under 80% of pairs were in order, and changes were worse than predicting none. A melt compensates each charge and these cells don't, and the errors follow the defect's charge, by about 1 eV for each unit.", "definitions": "A level is the Fermi level at which two relaxed charges are equal in energy, whatever barrier lies between them. A vertical level keeps the atoms of its first charge, and has no attraction between electron and hole. Each method's edges are its own highest filled and lowest empty levels of the same cell with nothing added. They can be tail states, and they and the film's own traps can lie on the miscoordinated atoms that a fast quench leaves. U is the level at which a charge gains an electron less that at which it loses one. It is given only at sites where every carrier is on or beside the defect, and the spin on the Rh changes in both steps with no bond between anions made or broken, so its mean needn't be the difference of the mean levels. A carrier counts as spread if under about half of it lies in a sphere of 15 atoms' volume. So small a cell can't hold a shallow, hydrogen-like state. A state with no unpaired electron is spin-restricted. Each method has its own state of each charge, which is the lowest that it found before any correction, except that one with a spread carrier has to be 0.7 eV lower to count, and one with a carrier trapped elsewhere 0.5 eV. Charges that weren't tried can be lower, as the film itself can trap further carriers. A bond is any contact within 0.45 Å of the covalent radii's sum that no third atom bridges at over 80°. But two cations, or two anions, that have two N or O neighbours in common count as bonded only if they share a filled orbital near the gap. Formation energies have the Fermi level at the method's own valence edge, and exchange atoms with fcc Rh and hcp Hf. They leave out what the glass itself gained, where undoing the defect shows a gain. If the Rh held all the change, its formal valence would be the charge plus 4. An atom's spin or share is that in its Voronoi cell. Where a state lists contacts between the film's cations, two that have an N or O neighbour in common appear only if they share a filled orbital near the gap. A real bond can be missing from that list.", "charges_tried": ["+1", "0", "−1", "−2", "−3"], "site": "1 of 6", "place_angstrom": [3.85, 0.9, 6.82], "bonds_of_the_Hf_that_was_there_in_r2scan": "O at 2.02, O at 2.05, O at 2.06, O at 2.07, O at 2.07, O at 2.20 Å", "the_host_cells_atoms_by_number_of_bonds_in_r2scan": {"Hf": {"6": 14, "7": 14, "8": 8}, "O": {"2": 1, "3": 41, "4": 29, "5": 1}}, "structure_before_relaxing_made_from_the_r2scan_host": {"lattice_angstrom": [[10.566, 0.143, -0.157], [0.142, 10.863, -0.103], [-0.16, -0.101, 11.085]], "positions_angstrom": {"Hf1": [2.83, 9.88, 4.2], "Hf2": [1.1, 7.46, 5.82], "Hf3": [1.39, 3.92, 6.67], "Hf4": [7.63, 8.93, 0.02], "Hf5": [0.51, 0.97, 2.54], "Hf6": [5.43, 5.91, 0.82], "Hf7": [6.88, 2.79, 9.57], "Hf8": [0.2, 3.37, 9.79], "Hf9": [7.76, 5.95, 9.0], "Hf10": [4.7, 8.28, 9.58], "Hf11": [6.27, 1.46, 5.02], "Hf12": [2.4, 4.17, 1.29], "Hf13": [4.3, 10.54, 1.34], "Hf14": [9.91, 8.02, 3.05], "Hf15": [9.15, 10.54, 5.29], "Hf16": [3.37, 2.3, 9.87], "Hf17": [4.66, 7.24, 6.59], "Hf18": [7.89, 0.35, 2.36], "Hf19": [9.37, 0.56, 10.02], "Hf20": [6.86, 10.21, 8.13], "Hf21": [10.09, 8.23, 8.78], "Hf22": [8.76, 3.55, 6.16], "Hf23": [6.33, 8.5, 3.11], "Hf24": [0.06, 4.59, 3.46], "Hf25": [2.98, 2.38, 4.25], "Hf26": [1.3, 10.69, 7.79], "Hf27": [5.25, 2.62, 1.64], "Hf28": [8.43, 3.65, 1.19], "Hf29": [0.07, 6.25, 0.44], "Hf30": [7.87, 7.48, 5.91], "Hf31": [2.57, 5.91, 9.0], "Hf32": [5.49, 4.24, 6.86], "Hf33": [1.37, 9.25, 11.39], "Hf34": [6.95, 5.21, 3.91], "Hf35": [3.57, 5.76, 3.68], "O36": [3.37, 9.23, 10.92], "O37": [9.57, 8.49, 5.09], "O38": [4.22, 0.54, 4.81], "O39": [8.63, 4.25, 3.15], "O40": [2.27, 2.12, 6.36], "O41": [9.65, 5.28, 9.69], "O42": [1.65, 5.54, 2.61], "O43": [7.63, 1.1, 8.89], "O44": [7.4, 4.0, 7.93], "O45": [3.64, 5.94, 1.58], "O46": [0.39, 12.24, 8.94], "O47": [6.81, 3.52, 5.24], "O48": [5.11, 5.43, 5.17], "O49": [10.19, 3.73, 7.6], "O50": [8.99, 2.66, 10.37], "O51": [10.46, 3.65, 5.08], "O52": [4.62, 2.68, 5.79], "O53": [3.1, 7.26, 5.18], "O54": [4.35, 1.15, 11.2], "O55": [5.33, 8.9, 7.7], "O56": [0.48, 11.11, 0.58], "O57": [2.15, -0.59, 2.12], "O58": [1.9, 2.61, -0.04], "O59": [2.14, 3.74, 8.69], "O60": [1.23, 8.68, 4.12], "O61": [7.28, 10.46, 4.15], "O62": [7.04, 4.73, 10.56], "O63": [3.84, 1.41, 2.5], "O64": [6.16, 7.8, 1.01], "O65": [2.97, 0.69, 8.67], "O66": [1.38, 2.88, 2.81], "O67": [6.01, 9.84, 10.01], "O68": [10.43, 4.32, 0.96], "O69": [8.49, 10.78, 0.35], "O70": [8.93, 7.05, 7.67], "O71": [0.64, 8.7, 7.35], "O72": [0.51, 8.13, 1.46], "O73": [8.61, 9.6, 9.19], "O74": [5.5, 6.5, 3.01], "O75": [8.98, 7.48, 10.52], "O76": [10.68, 6.4, 4.44], "O77": [6.57, 1.85, 3.04], "O78": [4.28, 3.85, 0.23], "O79": [2.4, 4.37, 4.91], "O80": [1.57, 5.08, 10.73], "O81": [3.95, 5.31, 7.51], "O82": [3.97, 3.81, 2.96], "O83": [7.83, 7.12, 3.82], "O84": [8.25, 5.44, 5.61], "O85": [5.99, 8.08, 5.23], "O86": [9.84, 10.76, 3.3], "O87": [0.06, 11.17, 6.43], "O88": [6.11, -0.6, 1.78], "O89": [9.62, 6.34, 2.04], "O90": [6.39, 6.3, 7.3], "O91": [4.21, 6.37, 10.19], "O92": [3.28, 7.69, 8.19], "O93": [6.61, 7.43, 9.67], "O94": [6.91, 2.36, 0.45], "O95": [5.85, 0.65, 6.95], "O96": [9.22, 1.97, 2.02], "O97": [1.09, 7.4, 10.07], "O98": [8.2, 1.56, 5.74], "O99": [6.47, 4.42, 1.95], "O100": [8.0, 9.49, 6.66], "O101": [0.52, 9.84, 9.56], "O102": [8.29, 8.94, 2.13], "O103": [1.32, 5.94, 7.26], "O104": [1.69, 0.76, 4.18], "O105": [2.78, 10.13, 6.31], "O106": [4.37, 9.18, 3.05], "O107": [5.03, 2.86, 8.65], "Rh108": [3.85, 0.9, 6.82]}}, "gap_in_hse06_ev": 5.63, "gap_in_r2scan_ev": 4.49, "levels": [{"charges": "+1/0", "above_valence_edge_in_hse06_ev": 1.78, "below_conduction_edge_in_hse06_ev": 3.85, "above_valence_edge_in_r2scan_ev": 0.44, "notes_on_hse06": ["Here a carrier lies mainly on the film's atoms beyond the defect's first neighbours at charge +1, in a trap that the film has anyway or that the defect made."]}, {"charges": "0/−1", "above_valence_edge_in_hse06_ev": 1.99, "below_conduction_edge_in_hse06_ev": 3.64, "above_valence_edge_in_r2scan_ev": 1.45}, {"charges": "−1/−2", "above_valence_edge_in_hse06_ev": 3.69, "below_conduction_edge_in_hse06_ev": 1.95, "above_valence_edge_in_r2scan_ev": 2.95}, {"charges": "−2/−3", "above_valence_edge_in_hse06_ev": 3.75, "below_conduction_edge_in_hse06_ev": 1.89, "above_valence_edge_in_r2scan_ev": 2.9}], "vertical_levels": [{"from_charge": "0", "to_charge": "+1", "above_valence_edge_in_hse06_ev": 0.11, "below_conduction_edge_in_hse06_ev": 5.53}, {"from_charge": "0", "to_charge": "−1", "above_valence_edge_in_hse06_ev": 2.94, "below_conduction_edge_in_hse06_ev": 2.69}, {"from_charge": "−1", "to_charge": "0", "above_valence_edge_in_hse06_ev": 1.08, "below_conduction_edge_in_hse06_ev": 4.55}, {"from_charge": "−1", "to_charge": "−2", "above_valence_edge_in_hse06_ev": 5.51, "below_conduction_edge_in_hse06_ev": 0.12}, {"from_charge": "−2", "to_charge": "−1", "above_valence_edge_in_hse06_ev": 1.72, "below_conduction_edge_in_hse06_ev": 3.92}, {"from_charge": "−2", "to_charge": "−3", "above_valence_edge_in_hse06_ev": 5.08, "below_conduction_edge_in_hse06_ev": 0.56}, {"from_charge": "−3", "to_charge": "−2", "above_valence_edge_in_hse06_ev": 2.51, "below_conduction_edge_in_hse06_ev": 3.12}], "u_by_charge_in_hse06_ev": {"−1": 1.7, "−2": 0.06}, "states_in_hse06": [{"charge": "+1", "unpaired_electrons": 0, "carriers": "some trapped elsewhere in the film", "lowest_of_the_charges_tried_at_fermi_levels": "below 1.78 eV", "formation_energy_in_r2scan_ev": 8.38, "correction_included_in_hse06_ev": 0.03, "bonds_of_the_added_Rh": "O at 1.97, O at 2.00, O at 2.02, O at 2.04, O at 2.07, O at 2.09 Å", "new_bonds_between_anions": ["O45–O74 at 1.44 Å"], "trapped_pairs": [{"what": "two holes, in a new bond", "mainly_on": [{"atom": "O45", "from_the_added_atom_angstrom": 7.0, "bonds": "O at 1.44, Hf at 2.14, Hf at 2.17 Å"}, {"atom": "O74", "from_the_added_atom_angstrom": 6.3, "bonds": "O at 1.44, Hf at 2.11, Hf at 2.27, Hf at 2.40 Å"}]}], "other_minima": [{"uncorrected_energy_over_this_in_hse06_ev": 0.99, "unpaired_electrons": 2, "carriers": "on or beside the defect"}, {"uncorrected_energy_over_this_in_hse06_ev": 1.03, "unpaired_electrons": 0, "carriers": "on or beside the defect"}], "unpaired_electrons_tried_in_either_method": [0, 2, 4], "starts": {"HSE06": 7, "r²SCAN": 18}, "largest_force_ev_per_angstrom": 0.018, "relaxed_positions_of_atoms_that_moved_over_0.15_angstrom": {"Hf6": [5.7, 5.93, 0.41], "Hf12": [2.36, 3.97, 1.27], "Hf16": [3.45, 2.31, 9.74], "Hf35": [3.46, 5.7, 3.85], "O38": [4.22, 0.72, 4.7], "O40": [2.09, 2.06, 6.28], "O42": [1.83, 5.52, 2.48], "O45": [4.34, 6.41, 2.03], "O52": [4.6, 2.7, 6.02], "O55": [5.43, 8.73, 7.79], "O63": [3.75, 1.53, 2.38], "O64": [6.39, 7.66, 1.21], "O65": [3.02, 0.82, 8.55], "O74": [5.21, 6.65, 3.15], "O78": [4.25, 4.02, 0.33], "O81": [4.02, 5.39, 7.63], "O83": [7.68, 7.07, 3.81], "O91": [3.97, 6.46, 10.38], "O93": [6.38, 7.09, 9.9], "O95": [5.69, 0.45, 6.86], "O107": [5.15, 3.08, 8.81], "Rh108": [3.74, 0.96, 6.6]}}, {"charge": "0", "unpaired_electrons": 1, "carriers": "on or beside the defect", "lowest_of_the_charges_tried_at_fermi_levels": "above 1.78 eV and below 1.99 eV", "formation_energy_in_r2scan_ev": 8.82, "bonds_of_the_added_Rh": "O at 1.94, O at 1.94, O at 1.95, O at 1.96, O at 2.04, O at 2.08 Å", "atoms_with_most_spin": [{"atom": "Rh108", "spin": 0.64}, {"atom": "O105", "spin": 0.13, "from_the_added_atom_angstrom": 1.9, "bonds": "Rh at 1.94, Hf at 2.18, Hf at 2.19 Å"}, {"atom": "O95", "spin": 0.11, "from_the_added_atom_angstrom": 1.9, "bonds": "Rh at 1.94, Hf at 2.04, Hf at 2.17 Å"}], "other_minima": [{"uncorrected_energy_over_this_in_hse06_ev": 1.61, "unpaired_electrons": 1, "carriers": "some trapped elsewhere in the film"}], "unpaired_electrons_tried_in_either_method": [1, 3, 5], "starts": {"HSE06": 2, "r²SCAN": 9}, "largest_force_ev_per_angstrom": 0.029, "relaxed_positions_of_atoms_that_moved_over_0.15_angstrom": {"O38": [4.22, 0.66, 4.72], "O52": [4.59, 2.66, 5.97], "O65": [3.02, 0.82, 8.54], "O95": [5.62, 0.49, 6.89], "O107": [5.12, 3.05, 8.76], "Rh108": [3.75, 0.91, 6.59]}}, {"charge": "−1", "unpaired_electrons": 0, "carriers": "on or beside the defect", "lowest_of_the_charges_tried_at_fermi_levels": "above 1.99 eV and below 3.69 eV", "formation_energy_in_r2scan_ev": 10.27, "correction_included_in_hse06_ev": 0.22, "bonds_of_the_added_Rh": "O at 1.96, O at 2.00, O at 2.02, O at 2.04, O at 2.07, O at 2.10 Å", "other_minima": [{"uncorrected_energy_over_this_in_hse06_ev": 0.94, "unpaired_electrons": 2}], "unpaired_electrons_tried_in_either_method": [0, 2, 4], "starts": {"HSE06": 2, "r²SCAN": 14}, "largest_force_ev_per_angstrom": 0.029, "relaxed_positions_of_atoms_that_moved_over_0.15_angstrom": {"O38": [4.21, 0.7, 4.71], "O40": [2.09, 2.06, 6.27], "O52": [4.6, 2.69, 6.0], "O55": [5.42, 8.77, 7.75], "O65": [3.01, 0.82, 8.56], "O95": [5.69, 0.46, 6.85], "O107": [5.13, 3.06, 8.78], "Rh108": [3.74, 0.96, 6.6]}}, {"charge": "−2", "unpaired_electrons": 1, "carriers": "on or beside the defect", "lowest_of_the_charges_tried_at_fermi_levels": "above 3.69 eV and below 3.75 eV", "formation_energy_in_r2scan_ev": 13.22, "correction_included_in_hse06_ev": 0.56, "bonds_of_the_added_Rh": "O at 2.00, O at 2.02, O at 2.05, O at 2.12, O at 2.27 Å", "atoms_with_most_spin": [{"atom": "Rh108", "spin": 0.74}, {"atom": "O38", "spin": 0.12, "from_the_added_atom_angstrom": 2.3, "bonds": "Hf at 2.14, Hf at 2.19, Hf at 2.25, Rh at 2.27 Å"}], "other_minima": [{"uncorrected_energy_over_this_in_hse06_ev": 0.82, "unpaired_electrons": 3}], "unpaired_electrons_tried_in_either_method": [1, 3], "starts": {"HSE06": 2, "r²SCAN": 14}, "largest_force_ev_per_angstrom": 0.025, "relaxed_positions_of_atoms_that_moved_over_0.15_angstrom": {"Hf2": [1.22, 7.66, 5.82], "Hf26": [1.4, 10.63, 7.68], "O52": [4.59, 2.8, 5.62], "O71": [0.49, 8.71, 7.38], "O95": [5.84, 0.78, 7.03], "O105": [2.46, 9.57, 6.16], "O107": [5.06, 3.01, 8.78], "Rh108": [3.91, 1.46, 6.96]}}, {"charge": "−3", "unpaired_electrons": 0, "carriers": "on or beside the defect", "lowest_of_the_charges_tried_at_fermi_levels": "above 3.75 eV", "formation_energy_in_r2scan_ev": 16.12, "correction_included_in_hse06_ev": 1.13, "bonds_of_the_added_Rh": "O at 2.00, O at 2.04, O at 2.08, O at 2.11 Å", "other_minima": [{"uncorrected_energy_over_this_in_hse06_ev": 0.68, "unpaired_electrons": 2}], "unpaired_electrons_tried_in_either_method": [0, 2, 4], "starts": {"HSE06": 2, "r²SCAN": 14}, "largest_force_ev_per_angstrom": 0.023, "relaxed_positions_of_atoms_that_moved_over_0.15_angstrom": {"Hf2": [1.23, 7.68, 5.81], "Hf11": [6.09, 1.38, 5.09], "Hf16": [3.43, 2.26, 9.68], "Hf26": [1.41, 10.64, 7.66], "O40": [2.07, 2.2, 6.37], "O52": [4.53, 2.76, 5.68], "O60": [1.24, 8.65, 3.96], "O62": [7.17, 4.73, 10.65], "O65": [2.92, 0.53, 8.73], "O71": [0.5, 8.72, 7.37], "O90": [6.3, 6.16, 7.39], "O95": [5.78, 0.78, 7.07], "O105": [2.47, 9.57, 6.13], "O107": [5.16, 3.2, 8.91], "Rh108": [3.8, 1.5, 7.1]}}]}